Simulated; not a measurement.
{"formula": "ScPdBi", "space_group": "F-43m", "property": "piezoelectric response", "method": {"name": "r²SCAN, from the Berry phases and stresses of strained cells, the Born charges and the vibrations at Γ, at 0 K", "program": "dft", "known_error": "In our tests of r²SCAN on three crystals like wurtzite, d₃₃ was 2 to 20% from the measured one, and a soft crystal's coefficients, or those whose electrons' and atoms' parts largely cancel, can be much further off."}, "notes": ["The coefficients are the independent ones of one domain, in Voigt's notation, with x along a and y in the plane of a and b. e is for a held strain, and d for a free crystal. Both change sign in the inverted crystal.", "The remaining notes are on the crystal's structure and ground state.", "The ground state's two gaps alone don't show whether spin–orbit coupling has inverted the bands.", "Without spin–orbit coupling, the gap in r²SCAN of a compound of Pb, Bi or Po can be far wider than the real one, as it is in PbTe and Bi₂Te₃."], "caution": "Some of these results are doubtful; see the notes after them.", "values": {"largest_longitudinal_e_C_per_m2": 0.18, "largest_longitudinal_d_pC_per_N": 1.9, "largest_shear_d_pC_per_N": 3.3, "size_of_hydrostatic_d_pC_per_N": 0.0, "largest_longitudinal_g_mV_m_per_N": 8.5, "largest_thickness_coupling_k2_percent": 0.1, "largest_shear_thickness_coupling_k2_percent": 0.2, "largest_clamped_film_e31f_C_per_m2": 0.17, "largest_harvesting_figure_GPa": 0.13, "e_C_per_m2": {"e14": 0.16}, "d_pC_per_N": {"d14": 3.3}, "elastic_constants_GPa": {"C11": 141, "C12": 74.6, "C44": 47.7}}, "structure": {"cell": {"a": 6.469}, "sites": [["Sc", "4a", 0, 0, 0], ["Pd", "4c", 0.25, 0.25, 0.25], ["Bi", "4b", 0.5, 0.5, 0.5]], "relaxed_in": "r²SCAN", "starting_structure": "a calculated one from the Materials Project"}, "ground_state": {"method": "r²SCAN", "program": "dft", "energy_above_hull_meV_per_atom": 0, "magnetic_order": "none"}, "notes_on_the_results": {"notes": ["The longitudinal e is largest in size along [111], at +0.18 C/m². Of that, +0.15 comes from the electrons with the atoms held, and +0.03 from the atoms' shifts.", "A plate's most nearly longitudinal thickness vibration has a coupling k² of up to 0.1%, with the plate's normal along [111]. Along it, the static permittivity with the cell held is 25.4, and the stiffness against stretching is 160 GPa. A shear thickness vibration's k² is up to 0.2%, with the normal along [110]. Its motion is along (x, y, z) = (0.00, 0.00, 1.00), with an e of 0.16 C/m² in size and a stiffness at zero field of 47.7 GPa. The static permittivity along that normal is 25.4.", "In a film that its substrate holds in the plane, the transverse coefficient e₃₁,f, which is the charge on its faces for a stretch in the plane, is up to 0.17 C/m² in size, with the film's normal along (x, y, z) = (0.52, 0.52, 0.69). With that normal, e₃₁,f is −0.17 C/m² for a stretch along (x, y, z) = (0.71, −0.71, 0.00), against −0.14 for one across that. Of the −0.17, −0.14 comes from the electrons with the atoms held, and −0.03 from the atoms' shifts. The harvesting figure e₃₁,f²/ε is up to 0.13 GPa, with the normal along (x, y, z) = (0.52, 0.52, 0.69), where the film's relative permittivity is 25.4.", "In size, the largest longitudinal d is 1.9 pC/N, along [111]. The largest voltage coefficient g of a plate with electrodes on its faces, which is d over the free crystal's permittivity, both along its normal, is 8.5 mV m/N, along [111]. The largest shear coefficient of any cut is 3.3 pC/N in size, with the field along [001], and the shear in the plane normal to the field. The crystal isn't polar, so an equal pressure on all sides gives no polarisation.", "A run warned that its k-mesh is coarse for the Berry phase, since the states at two neighbouring points overlap by only 0.70. So e and the figures that follow from it may be off, by an amount that we haven't tested.", "Spin–orbit coupling may invert the bands, and these values, which leave it out, could then be far off."]}, "run_times": {"this_property": ["r²SCAN DFPT Γ-point phonons, permittivity and Born charges with their ground state (3 atoms, 8×8×8 k-mesh, 11×11×11 k-mesh for the density and further k-points of its own for the field's response): 44 s on 4 vCPUs (AMD EPYC).", "r²SCAN single point with Berry-phase polarisation, 3 runs (3 atoms, 10×10×10 k-mesh): 9 to 16 s each on 4 vCPUs (AMD EPYC), summing to 41 s.", "Together these used 5.7 vCPU-minutes."]}}